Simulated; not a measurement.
{"formula": "RbC2N7O6", "space_group": "P-1", "property": "surface energy and band edges", "of": {"face": "(1 0 0)", "termination": "C, with 2 N at 0.26 Å beneath it as cut"}, "method": {"name": "r²SCAN on a slab", "program": "dft"}, "notes": ["The cut breaks 5.3 Rb–N (3.32 to 3.43 Å), 2.7 C–C (1.46 Å), 2.7 N–O (1.21 Å) and 2.7 Rb–O (3.15 Å) bonds per nm², for the two new faces together.", "The slab is bare and stoichiometric. A learned potential (PET-OMat) chose its cut and starting positions, from which r²SCAN relaxed it.", "The remaining notes are on the crystal's structure and ground state.", "The gap in r²SCAN is typically 20 to 30% too narrow, by our tests."], "values": {"surface_energy_J_per_m2": null, "ionisation_energy_eV": null, "electron_affinity_eV": null}, "structure": {"cell": {"a": 5.901, "b": 7.608, "c": 9.955, "alpha": 84.98, "beta": 78.24, "gamma": 88.39}, "sites": [["Rb", "2i", 0.2426, 0.2029, 0.3354], ["C", "2i", 0.3396, 0.2809, 0.777], ["C", "2i", 0.4822, 0.7035, 0.3492], ["N", "2i", 0.1633, 0.1384, 0.7654], ["N", "2i", 0.2077, 0.4527, 0.8146], ["N", "2i", 0.2155, 0.6206, 0.5138], ["N", "2i", 0.2684, 0.7845, 0.5288], ["N", "2i", 0.3468, 0.5657, 0.4001], ["N", "2i", 0.4369, 0.2158, 0.9087], ["N", "2i", 0.437, 0.8411, 0.4254], ["O", "2i", 0.0009, 0.5471, 0.1684], ["O", "2i", 0.0633, 0.1671, 0.671], ["O", "2i", 0.1421, 0.0122, 0.8497], ["O", "2i", 0.3265, 0.2592, 0.0173], ["O", "2i", 0.3307, 0.5728, 0.8265], ["O", "2i", 0.3898, 0.8742, 0.1108]], "relaxed_in": "r²SCAN", "starting_structure": "a measured one from the Crystallography Open Database", "slab": {"atoms": 64, "thickness_A": 11.6, "surface_cell": {"a": 7.61, "b": 9.95, "gamma": 85.0}}}, "ground_state": {"method": "r²SCAN", "program": "dft", "energy_above_hull_meV_per_atom": 732, "magnetic_order": "none"}, "notes_on_the_results": {"notes": ["The relaxed slab lies lower in energy than the crystal, so it has found another structure. So its figures are unreliable, and none is given as a value."], "on_the_method": {"known_error": "None applies, since it gives no value."}}, "run_times": {"this_property": ["The learned potential PET-OMat, first guess at the structure, which DFT may not use (32 atoms): 18 s on 4 vCPUs (Intel Xeon).", "The learned potential PET-OMat, screening and relaxations of candidate slabs, 3 runs (at most 128 atoms): from 3.8 min (1 face) to 21 min (16 faces) on 16 vCPUs (AMD EPYC), summing to 31 min.", "r²SCAN relaxation in a fixed cell, unconverged (64 atoms, 6 k-points, cell with vacuum, 50 steps): 3.0 min on 16 vCPUs (AMD EPYC).", "r²SCAN relaxation in a fixed cell, 7 runs (cell with vacuum): from 22 s (64 atoms, 6 k-points, 8 steps) to 54 s (96 atoms, 6 k-points, 9 steps) on 16 vCPUs, summing to 4.8 min.", "r²SCAN single point, 14 runs: from 7 s (32 atoms, 36 k-points) to 31 s (96 atoms, 12 k-points, cell with vacuum) on 16 vCPUs, summing to 4.0 min.", "r²SCAN single point with band energies, 4 runs: from 8 s (32 atoms, 24 k-points, bands at 1 k-point) to 78 s (96 atoms, 12 k-points, bands at 22 k-points, cell with vacuum) on 16 vCPUs (AMD EPYC), summing to 3.5 min.", "r²SCAN single point with band energies (32 atoms, 18 k-points, bands at 1 k-point): 13 s on 4 vCPUs (AMD EPYC).", "HSE06 single point with band energies (32 atoms, 24 k-points, bands at 3 k-points): 18 s on 32 vCPUs (AMD EPYC).", "HSE06 single point, 3 runs (64 atoms, cell with vacuum): from 61 s (4 k-points) to 89 s (6 k-points) on 16 vCPUs, summing to 3.8 min.", "Together these used 13 vCPU-hours.", "These runs were for 4 cuts of its faces together."]}}